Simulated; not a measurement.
{"formula": "CuVO4", "space_group": "Imma", "property": "electric field gradients and quadrupole couplings", "method": {"name": "r²SCAN+rVV10", "program": "dft", "known_error": "In our tests on 74 crystals, 83 quadrupole couplings of various elements lay typically 10% from the measured ones, and within 25% four times in five, though small ones can be far off."}, "notes": ["The gradients are for atoms at rest. Vzz is the tensor's principal value of largest size. A coupling is the size of eQVzz/h, for the isotope's tabulated quadrupole moment Q (Stone, IAEA, INDC(NDS)-0833, 2021). A site's number counts its element's sites in the structure's order."], "caution": "The crystal's structure or ground state is in some doubt; see the notes after the results.", "structure": {"cell": {"a": 5.588, "b": 6.104, "c": 7.448}, "sites": [["Cu", "4c", 0.25, 0.25, 0.25], ["V", "4e", 0, 0.25, 0.711], ["O", "8h", 0, 0.057, 0.2327], ["O", "8i", 0.2406, 0.25, 0.5796]], "relaxed_in": "r²SCAN+rVV10", "starting_structure": "a calculated one from the Alexandria database"}, "values": {"sites": {"Cu": {"Vzz_1e21_V_per_m2": -21.5, "asymmetry": 0.19, "Vzz_axis": "along c", "isotope": "63Cu", "quadrupole_coupling_size_MHz": 115, "highest_NQR_line_MHz": 57.6}, "V": {"Vzz_1e21_V_per_m2": -5.7, "asymmetry": 0.2, "isotope": "51V", "quadrupole_coupling_size_MHz": 7.17, "highest_NQR_line_MHz": 1.53}, "O1": {"Vzz_1e21_V_per_m2": -12.7, "asymmetry": 0.05, "isotope": "17O", "quadrupole_coupling_size_MHz": 7.89, "highest_NQR_line_MHz": 2.37}, "O2": {"Vzz_1e21_V_per_m2": -2.33, "asymmetry": 0.77, "isotope": "17O", "quadrupole_coupling_size_MHz": 1.44, "highest_NQR_line_MHz": 0.396}}}, "ground_state": {"method": "r²SCAN+rVV10", "program": "dft", "energy_above_hull_meV_per_atom": 83, "magnetic_order": "none"}, "notes_on_the_results": {"notes": ["By Löwdin's projections, Cu's d orbitals hold 9.09 electrons, and dxy + dx²−y² − (dxz + dyz)/2 − dz² is −0.75, with z along the axis of Vzz. These counts move charge from anions to cations, so they compare only between sites with like neighbours, and to about 0.03 electron. A positive imbalance makes Vzz more positive, but uneven p orbitals, which aren't counted, often outweigh it.", "The remaining notes are on the crystal's structure and ground state.", "Learned potentials relaxed some other structures of this formula and put them higher, and DFT didn't calculate them, so one may still be lower.", "In r²SCAN+rVV10, a gap as narrow as this crystal's is often half the real one, or less."]}, "run_times": {"this_property": ["r²SCAN+rVV10 single point with electric field gradients (12 atoms, 288 k-points): 14 s on 4 vCPUs (AMD EPYC).", "r²SCAN+rVV10 single point (12 atoms, 288 k-points): 30 s on 4 vCPUs (Intel Xeon).", "Together these used 2.9 vCPU-minutes."]}}